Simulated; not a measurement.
{"material": "monolayer HfSe₂ on Ta(100)", "family": "contacts to monolayer semiconductors", "design": {"channel": "HfSe2", "contact": "Ta", "face": "(100)"}, "system": "monolayer HfSe₂ on Ta(100)", "channel": "HfSe₂", "contact": "Ta", "contact_structure": "bcc", "contact_face": "(100)", "method": "One unstrained sheet on a slab of the contact, relaxed in r²SCAN+rVV10 by our DFT code, with 0.1 eV of Gaussian smearing, from a structure that the learned potential PET-MAD had chosen and relaxed. The free sheet's HSE06 band edges, with spin–orbit shifts from r²SCAN in VASP, are placed by the electrostatic potential at the sheet's innermost atoms. The values are the cells' weighted mean.", "check_against_measurements": {"summary": "Against published spectra of 18 monolayers on clean conductors (such as those of Bruix et al.), hole barriers were 0.20 eV off (root mean square, and 0.64 at worst), and the change from one channel to another 0.13 eV off, while three monolayer transistors' electron barriers (Xing et al. and Liu et al.) were 0.16 to 0.63 eV under the calculated ones. The change from one contact to another is much less sure: in those spectra it was 0.23 eV off, no better than predicting no change (0.20), and in devices, mostly of thicker flakes that were calculated as one sheet, it was 0.34 eV off against 0.42, a gain that rests on one laboratory's series, with only 5 of 14 large calculated changes measured at half their size or more. One more measured contact gave no result, as its relaxation didn't settle. A later comparison, with one spectrum each of MoSSe, WSSe, PtTe₂, phosphorene, arsenene and PbI₂ (such as that of Sakano et al.), was worse: their hole barriers were 0.38 eV off (0.73 for phosphorene), and a change of channel 0.41 eV, against 0.73 for predicting none. Beyond those, only the dichalcogenides of Mo and W, PtSe₂, InSe and GaSe were compared. The other properties, the metallic compounds and most of the other contacts weren't.", "properties": {"electron barrier": {"bar": "missed, with an error of 0.23 eV in a change of contact in spectra, against 0.20 for predicting no change, though it met the bar in devices and, over all the spectra, for a change of channel", "least_change_taken_as_resolved": "0.45 eV"}, "hole barrier": {"bar": "missed, with an error of 0.23 eV in a change of contact in spectra, against 0.20 for predicting no change, though it met the bar in devices and, over all the spectra, for a change of channel", "least_change_taken_as_resolved": "0.45 eV"}}, "failed": {"a barrier's change between two contacts, against spectra": "an error in a change of 0.23 eV, against a bar of 0.40 and 0.20 for predicting no change, though it beat that against devices"}}, "limits": "This is an ideal, clean and static contact to an undoped sheet, unlike a metal that is evaporated straight onto one. The free sheet's edges are moved rigidly, which leaves out the contact's screening of the gap and the mixing of their states. Barriers read from transistors can be far lower. Only pure Fe, Co and Ni have spin, and no charge density wave is looked for, though a contact's free top layer can relax into one. The sheet can shift one thin slab's work function by up to about 0.3 eV.", "caution": "Some of these results are doubtful; see the notes after them.", "definitions": "The electron barrier is the sheet's conduction edge less the Fermi level, and the hole barrier the Fermi level less its valence edge. The spacing is between the two facing planes of atoms. The work of separation parts the two without letting either relax.", "free_sheet": {"structure": "1T", "lattice_A": [3.754, 3.754], "ionisation_energy_eV": 5.908, "electron_affinity_eV": 4.772}, "values": {"electron_barrier_eV": 0.461, "hole_barrier_eV": 0.675, "work_function_of_slab_underside_eV": 3.982, "vacuum_level_change_on_adding_sheet_eV": 1.039, "rigid_work_of_separation_J_per_m2": 2.194, "spacing_between_outer_planes_A": 1.811}, "cells": [{"contact_thickness": "5 planes", "contact_strains": [-0.0033, -0.0135], "area_A2": 85.45, "weight": 0.5, "values": {"electron_barrier_eV": 0.493, "hole_barrier_eV": 0.643, "work_function_of_slab_underside_eV": 3.971, "vacuum_level_change_on_adding_sheet_eV": 1.079, "rigid_work_of_separation_J_per_m2": 2.216, "spacing_between_outer_planes_A": 1.808}, "largest_force_eV_per_A": 0.015, "structure_from_learned_potential": {"cell_A": [[-0.0, 6.503, 0.0], [-13.141, -3.251, 0.0], [0.0, 0.0, 25.65]], "symbols": ["Hf", "Se", "Se", "Hf", "Se", "Se", "Hf", "Se", "Se", "Hf", "Se", "Se", "Hf", "Se", "Se", "Hf", "Se", "Se", "Hf", "Se", "Se", "Ta", "Ta", "Ta", "Ta", "Ta", "Ta", "Ta", "Ta", "Ta", "Ta", "Ta", "Ta", "Ta", "Ta", "Ta", "Ta", "Ta", "Ta", "Ta", "Ta", "Ta", "Ta", "Ta", "Ta", "Ta", "Ta", "Ta", "Ta", "Ta", "Ta", "Ta", "Ta", "Ta", "Ta", "Ta", "Ta", "Ta", "Ta", "Ta", "Ta"], "positions_A": [[-11.493, 0.361, 17.09], [-11.494, 2.595, 18.62], [-9.683, 1.576, 15.542], [-7.78, 0.366, 17.021], [-7.78, 2.59, 18.553], [-5.923, 1.518, 15.434], [-9.69, 3.751, 17.084], [-9.6, 5.865, 18.646], [-7.837, 4.758, 15.202], [-3.85, 0.439, 17.006], [-4.03, 2.62, 18.487], [-2.009, 1.508, 15.202], [-5.991, 3.689, 17.0], [-5.814, 5.87, 18.485], [-3.916, 4.771, 15.438], [-0.164, 0.501, 17.084], [-0.239, 2.612, 18.65], [1.646, 1.546, 15.181], [-2.06, 3.614, 17.025], [-2.063, 5.838, 18.558], [-0.162, 4.827, 15.543], [-0.03, 0.108, 13.556], [-3.318, 0.001, 13.424], [-6.611, -0.01, 13.401], [-9.883, -0.021, 13.492], [0.033, 3.227, 13.496], [-3.244, 3.24, 13.405], [-6.538, 3.248, 13.422], [-9.818, 3.359, 13.555], [-1.648, 4.879, 11.908], [-4.95, 4.87, 11.834], [-8.228, -1.626, 11.817], [-11.497, -1.627, 11.834], [-1.626, 1.626, 11.818], [-4.905, 1.618, 11.832], [-8.208, 1.627, 11.906], [-11.498, 1.636, 11.947], [-3.285, 3.252, 10.16], [-6.57, 3.252, 10.16], [-9.856, 3.252, 10.16], [0.0, 0.0, 10.16], [-3.285, 0.0, 10.16], [-6.57, 0.0, 10.16], [-9.856, 0.0, 10.16], [0.0, 3.252, 10.16], [-4.928, 1.626, 8.465], [-8.213, 1.626, 8.465], [-11.498, 1.626, 8.465], [-1.643, 4.877, 8.465], [-4.928, 4.877, 8.465], [-8.213, -1.626, 8.465], [-11.498, -1.626, 8.465], [-1.643, 1.626, 8.465], [-6.57, 0.0, 7.0], [-9.856, 0.0, 7.0], [0.0, 3.252, 7.0], [-3.285, 3.252, 7.0], [-6.57, 3.252, 7.0], [-9.856, 3.252, 7.0], [0.0, 0.0, 7.0], [-3.285, 0.0, 7.0]]}, "structure_after_dft": {"cell_A": [[-0.0, 6.503, 0.0], [-13.141, -3.251, 0.0], [0.0, 0.0, 25.65]], "symbols": ["Hf", "Se", "Se", "Hf", "Se", "Se", "Hf", "Se", "Se", "Hf", "Se", "Se", "Hf", "Se", "Se", "Hf", "Se", "Se", "Hf", "Se", "Se", "Ta", "Ta", "Ta", "Ta", "Ta", "Ta", "Ta", "Ta", "Ta", "Ta", "Ta", "Ta", "Ta", "Ta", "Ta", "Ta", "Ta", "Ta", "Ta", "Ta", "Ta", "Ta", "Ta", "Ta", "Ta", "Ta", "Ta", "Ta", "Ta", "Ta", "Ta", "Ta", "Ta", "Ta", "Ta", "Ta", "Ta", "Ta", "Ta", "Ta"], "positions_A": [[-11.496, 0.349, 16.954], [-11.501, 2.725, 18.481], [-9.684, 1.688, 15.58], [-7.78, 0.392, 16.912], [-7.819, 2.723, 18.43], [-5.954, 1.619, 15.41], [-9.718, 3.971, 17.003], [-9.6, 6.036, 18.605], [-7.922, 4.829, 15.026], [-3.782, 0.596, 16.879], [-4.084, 2.765, 18.35], [-1.931, 1.574, 15.017], [-6.068, 3.842, 16.884], [-5.764, 6.017, 18.351], [-3.903, 4.87, 15.411], [-0.145, 0.724, 17.0], [-0.251, 2.786, 18.603], [1.643, 1.589, 15.022], [-2.07, 3.642, 16.904], [-2.036, 5.973, 18.427], [-0.164, 4.94, 15.58], [0.009, 0.018, 13.528], [-3.294, -0.035, 13.353], [-6.585, 0.051, 13.402], [-9.849, 0.029, 13.652], [-0.0, 3.282, 13.652], [-3.269, 3.305, 13.408], [-6.564, 3.219, 13.352], [-9.863, 3.271, 13.528], [-1.636, 4.873, 11.895], [-4.949, 4.879, 11.827], [-8.22, -1.62, 11.886], [-11.498, -1.606, 11.931], [-1.636, 1.631, 11.889], [-4.906, 1.628, 11.827], [-8.219, 1.621, 11.894], [-11.497, 1.618, 11.933], [-3.285, 3.252, 10.208], [-6.57, 3.252, 10.208], [-9.856, 3.252, 10.208], [0.0, 0.0, 10.208], [-3.285, 0.0, 10.208], [-6.57, 0.0, 10.208], [-9.856, 0.0, 10.208], [0.0, 3.252, 10.208], [-4.928, 1.626, 8.527], [-8.213, 1.626, 8.527], [-11.498, 1.626, 8.527], [-1.643, 4.877, 8.527], [-4.928, 4.877, 8.527], [-8.213, -1.626, 8.527], [-11.498, -1.626, 8.527], [-1.643, 1.626, 8.527], [-6.57, 0.0, 7.071], [-9.856, 0.0, 7.071], [0.0, 3.252, 7.071], [-3.285, 3.252, 7.071], [-6.57, 3.252, 7.071], [-9.856, 3.252, 7.071], [0.0, 0.0, 7.071], [-3.285, 0.0, 7.071]]}}, {"contact_thickness": "6 planes", "contact_strains": [-0.0033, -0.0135], "area_A2": 85.45, "weight": 0.5, "values": {"electron_barrier_eV": 0.429, "hole_barrier_eV": 0.707, "work_function_of_slab_underside_eV": 3.993, "vacuum_level_change_on_adding_sheet_eV": 1.0, "rigid_work_of_separation_J_per_m2": 2.171, "spacing_between_outer_planes_A": 1.814}, "largest_force_eV_per_A": 0.037, "structure_from_learned_potential": {"cell_A": [[-0.0, 6.503, 0.0], [-13.141, -3.251, 0.0], [0.0, 0.0, 27.327]], "symbols": ["Hf", "Se", "Se", "Hf", "Se", "Se", "Hf", "Se", "Se", "Hf", "Se", "Se", "Hf", "Se", "Se", "Hf", "Se", "Se", "Hf", "Se", "Se", "Ta", "Ta", "Ta", "Ta", "Ta", "Ta", "Ta", "Ta", "Ta", "Ta", "Ta", "Ta", "Ta", "Ta", "Ta", "Ta", "Ta", "Ta", "Ta", "Ta", "Ta", "Ta", "Ta", "Ta", "Ta", "Ta", "Ta", "Ta", "Ta", "Ta", "Ta", "Ta", "Ta", "Ta", "Ta", "Ta", "Ta", "Ta", "Ta", "Ta", "Ta", "Ta", "Ta", "Ta", "Ta", "Ta", "Ta", "Ta"], "positions_A": [[-24.207, 3.62, 18.693], [-24.205, 5.844, 20.225], [-22.351, 4.772, 17.106], [-20.276, 3.696, 18.674], [-20.462, 5.876, 20.156], [-18.427, 4.764, 16.872], [-22.423, 6.947, 18.664], [-22.239, 9.126, 20.154], [-20.343, 8.026, 17.112], [-16.594, 3.754, 18.763], [-16.668, 5.867, 20.327], [-14.782, 4.797, 16.862], [-18.488, 6.868, 18.699], [-18.494, 9.092, 20.232], [-16.587, 8.08, 17.22], [-12.976, 3.752, 18.762], [-12.885, 5.868, 20.321], [-11.135, 4.763, 16.871], [-14.78, 6.867, 18.769], [-14.781, 9.102, 20.299], [-12.973, 8.08, 17.218], [0.038, 0.109, 15.234], [-3.32, 0.11, 15.235], [-6.604, 0.003, 15.104], [-9.896, -0.014, 15.081], [-0.027, 3.22, 15.177], [-3.257, 3.217, 15.179], [-6.533, 3.236, 15.085], [-9.825, 3.249, 15.102], [-1.643, 4.886, 13.617], [-4.935, 4.878, 13.578], [-8.237, -1.634, 13.499], [-11.513, -1.626, 13.485], [-1.643, 1.623, 13.502], [-4.913, 1.626, 13.485], [-8.189, 1.618, 13.496], [-11.494, 1.625, 13.575], [-3.285, 3.252, 11.882], [-6.57, 3.252, 11.882], [-9.856, 3.252, 11.882], [0.0, 0.0, 11.882], [-3.285, 0.0, 11.882], [-6.57, 0.0, 11.882], [-9.856, 0.0, 11.882], [0.0, 3.252, 11.882], [-4.928, 1.626, 10.14], [-8.213, 1.626, 10.14], [-11.498, 1.626, 10.14], [-1.643, 4.877, 10.14], [-4.928, 4.877, 10.14], [-8.213, -1.626, 10.14], [-11.498, -1.626, 10.14], [-1.643, 1.626, 10.14], [-6.57, 0.0, 8.467], [-9.856, 0.0, 8.467], [0.0, 3.252, 8.467], [-3.285, 3.252, 8.467], [-6.57, 3.252, 8.467], [-9.856, 3.252, 8.467], [0.0, 0.0, 8.467], [-3.285, 0.0, 8.467], [-8.213, -1.626, 7.0], [-11.498, -1.626, 7.0], [-1.643, 1.626, 7.0], [-4.928, 1.626, 7.0], [-8.213, 1.626, 7.0], [-11.498, 1.626, 7.0], [-1.643, 4.877, 7.0], [-4.928, 4.877, 7.0]]}, "structure_after_dft": {"cell_A": [[-0.0, 6.503, 0.0], [-13.141, -3.251, 0.0], [0.0, 0.0, 27.327]], "symbols": ["Hf", "Se", "Se", "Hf", "Se", "Se", "Hf", "Se", "Se", "Hf", "Se", "Se", "Hf", "Se", "Se", "Hf", "Se", "Se", "Hf", "Se", "Se", "Ta", "Ta", "Ta", "Ta", "Ta", "Ta", "Ta", "Ta", "Ta", "Ta", "Ta", "Ta", "Ta", "Ta", "Ta", "Ta", "Ta", "Ta", "Ta", "Ta", "Ta", "Ta", "Ta", "Ta", "Ta", "Ta", "Ta", "Ta", "Ta", "Ta", "Ta", "Ta", "Ta", "Ta", "Ta", "Ta", "Ta", "Ta", "Ta", "Ta", "Ta", "Ta", "Ta", "Ta", "Ta", "Ta", "Ta", "Ta"], "positions_A": [[-24.208, 3.623, 18.573], [-24.24, 5.944, 20.103], [-22.376, 4.852, 17.077], [-20.223, 3.818, 18.549], [-20.518, 5.99, 20.02], [-18.354, 4.814, 16.708], [-22.497, 7.076, 18.544], [-22.201, 9.242, 20.022], [-20.337, 8.102, 17.074], [-16.581, 3.926, 18.686], [-16.687, 6.003, 20.275], [-14.788, 4.835, 16.707], [-18.509, 6.878, 18.58], [-18.474, 9.196, 20.107], [-16.594, 8.161, 17.239], [-12.991, 3.929, 18.685], [-12.887, 6.004, 20.274], [-11.224, 4.814, 16.697], [-14.788, 6.849, 18.646], [-14.786, 9.205, 20.173], [-12.982, 8.162, 17.24], [-0.007, 0.019, 15.195], [-3.283, 0.02, 15.196], [-6.574, -0.035, 15.042], [-9.877, 0.036, 15.085], [0.0, 3.27, 15.279], [-3.286, 3.27, 15.277], [-6.547, 3.287, 15.08], [-9.852, 3.215, 15.04], [-1.643, 4.873, 13.591], [-4.928, 4.872, 13.553], [-8.235, -1.629, 13.49], [-11.506, -1.624, 13.537], [-1.643, 1.641, 13.577], [-4.92, 1.628, 13.535], [-8.191, 1.622, 13.49], [-11.499, 1.62, 13.554], [-3.285, 3.252, 11.922], [-6.57, 3.252, 11.922], [-9.856, 3.252, 11.922], [0.0, 0.0, 11.922], [-3.285, 0.0, 11.922], [-6.57, 0.0, 11.922], [-9.856, 0.0, 11.922], [0.0, 3.252, 11.922], [-4.928, 1.626, 10.182], [-8.213, 1.626, 10.182], [-11.498, 1.626, 10.182], [-1.643, 4.877, 10.182], [-4.928, 4.877, 10.182], [-8.213, -1.626, 10.182], [-11.498, -1.626, 10.182], [-1.643, 1.626, 10.182], [-6.57, 0.0, 8.532], [-9.856, 0.0, 8.532], [0.0, 3.252, 8.532], [-3.285, 3.252, 8.532], [-6.57, 3.252, 8.532], [-9.856, 3.252, 8.532], [0.0, 0.0, 8.532], [-3.285, 0.0, 8.532], [-8.213, -1.626, 7.064], [-11.498, -1.626, 7.064], [-1.643, 1.626, 7.064], [-4.928, 1.626, 7.064], [-8.213, 1.626, 7.064], [-11.498, 1.626, 7.064], [-1.643, 4.877, 7.064], [-4.928, 4.877, 7.064]]}}], "notes_on_the_results": {"notes": ["in the first cell, the atoms of the sheet's lowest plane lie from 1.53 to 2.10 Å over the contact's top plane, and the barriers are means over places that differ by up to 0.37 eV", "in the second cell, the atoms of the sheet's lowest plane lie from 1.55 to 2.09 Å over the contact's top plane, and the barriers are means over places that differ by up to 0.29 eV", "the sheet is bound by over 2 J/m², so mixed states probably fill its gap, and the barriers only say where the free sheet's edges would lie"]}, "run_times": ["starting structure from the learned potential PET-MAD, 2 runs (61 to 69 atoms): 34 to 47 s each on 16 vCPUs (AMD EPYC).", "r²SCAN+rVV10 relaxation in our DFT code, 2 runs (61 to 69 atoms): 895 to 1,279 s each on 16 vCPUs (AMD EPYC).", "r²SCAN+rVV10 single point in our DFT code (61 atoms): 160 s on 16 vCPUs (AMD EPYC).", "r²SCAN+rVV10 single points on the whole and its two parts in our DFT code, 2 runs (61 to 69 atoms): 239 to 252 s each on 16 vCPUs (AMD EPYC).", "r²SCAN+rVV10 single point in our DFT code (69 atoms): 150 s on 60 vCPUs (AMD EPYC)."]}